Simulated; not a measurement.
{"formula": "Ba3Ho2P4S16", "space_group": "Pbcn", "property": "relaxed structure and ground state", "method": {"name": "vdW-DF-cx", "program": "VASP 6.6.1", "in_general": "The crystal is relaxed with density functional theory in VASP, a plane-wave PAW code, using vdW-DF-cx, a nonlocal van der Waals functional, with spin. DFT starts from a learned potential's guess (PET-MAD or PET-OMat) where that lies near the starting structure, and from the starting structure too where the guess goes far. A few collinear magnetic orders are tried wherever a moment survives, and the relaxation keeps the starting symmetry unless such an order lowers it. All this is at 0 K, for perfectly ordered crystals, without zero-point energy, spin–orbit coupling or a Hubbard U. VASP gives the energies, forces and stresses, and our own optimiser moves the atoms and the cell, with the stress corrected for the finite cutoff.", "caveats": ["Holding 4f in the core can leave false steps in formation energy against La and Lu, which keep it in the valence. We haven't measured them in vdW-DF-cx. A frozen 4f shell overstates the lanthanides' contraction. In our r²SCAN tests against measured cells, insulators' volumes were typically 2% too large with Pr or Nd and 1 to 2% too small with Dy to Tm, against 0.5% too large with Y, La or Lu.", "Our PAW files hold the 4f electrons of Ho in the core, as those of a trivalent ion, so its 4f moments and levels are left out unless a method treats that shell by name."]}, "notes": ["Ho is calculated as trivalent, with its 4f electrons held in the core, so their moment and levels are left out.", "Holding 4f in the core can leave false steps in formation energy against La and Lu, which keep it in the valence. We haven't measured them in vdW-DF-cx. A frozen 4f shell overstates the lanthanides' contraction. In our r²SCAN tests against measured cells, insulators' volumes were typically 2% too large with Pr or Nd and 1 to 2% too small with Dy to Tm, against 0.5% too large with Y, La or Lu."], "values": {"volume_Å3_per_atom": 24.04, "density_g_per_cm3": 3.81, "formation_energy_eV_per_atom": -1.25, "band_gap_eV": 2.25, "least_direct_gap_eV": 2.27, "magnetic_order_without_4f_moments": "none"}, "structure": {"cell": {"a": 18.911, "b": 10.166, "c": 12.506}, "sites": [["Ba", "4c", 0, 0.1186, 0.25], ["Ba", "8d", 0.2282, 0.2144, 0.6136], ["Ho", "8d", 0.0737, 0.3712, 0.8877], ["P", "8d", 0.1031, 0.4953, 0.1397], ["P", "8d", 0.1308, 0.0582, 0.9536], ["S", "8d", 0.0144, 0.3864, 0.0988], ["S", "8d", 0.0299, 0.1185, 0.9159], ["S", "8d", 0.0687, 0.316, 0.6697], ["S", "8d", 0.1467, 0.0663, 0.118], ["S", "8d", 0.1499, 0.1243, 0.3955], ["S", "8d", 0.1536, 0.4335, 0.2723], ["S", "8d", 0.1701, 0.495, 0.5124], ["S", "8d", 0.1932, 0.2068, 0.8876]], "relaxed_in": "vdW-DF-cx", "starting_structure": "a measured one from the Crystallography Open Database", "before_relaxation": {"space_group": "Pbcn", "cell": {"a": 19.088, "b": 10.248, "c": 12.565}, "sites": [["Ba", "4c", 0, 0.1194, 0.25], ["Ba", "8d", 0.2275, 0.2105, 0.6114], ["Ho", "8d", 0.0733, 0.372, 0.8869], ["P", "8d", 0.1023, 0.4949, 0.1396], ["P", "8d", 0.131, 0.0621, 0.9515], ["S", "8d", 0.0157, 0.3869, 0.0988], ["S", "8d", 0.0315, 0.1194, 0.9145], ["S", "8d", 0.0691, 0.3194, 0.6691], ["S", "8d", 0.1469, 0.0697, 0.113], ["S", "8d", 0.1502, 0.1173, 0.3942], ["S", "8d", 0.1522, 0.4328, 0.2698], ["S", "8d", 0.1677, 0.494, 0.5137], ["S", "8d", 0.1921, 0.2078, 0.8853]]}}, "measured": ["The calculation began from the structure of COD 4000673 (Klawitter et al., Chemistry of Materials, 2005, doi:10.1021/cm051860n)."], "notes_on_the_results": {"notes": ["Relaxed Ba₃Ho₂P₄S₁₆: space group Pbcn, 100 atoms in the primitive cell, 24.04 Å³ per atom, 3.81 g/cm³", "Neighbours: Ba1 has 8 S at 3.23 to 3.37 Å [distorted BaS₈ cube]. Ba2 has 9 S at 3.21 to 3.49 Å. Ho has 8 S at 2.72 to 2.98 Å. P1 and P2 have 4 S at 2.01 to 2.09 Å. S1 and S3 have 1 P at 2.06 to 2.07 Å, 2 Ho at 2.79 to 2.98 Å and 1 Ba at 3.26 to 3.33 Å. S2 and S6 have 1 P at 2.01 to 2.06 Å, 1 Ho at 2.72 to 2.88 Å and 1 Ba at 3.23 to 3.35 Å. S4 has 1 P at 2.08 Å and 3 Ba (1 at 3.24, 1 at 3.25 and 1 at 3.27 Å). S5 has 1 P at 2.02 Å and 2 Ba at 3.24 and 3.37 Å. S7 and S8 have 1 P at 2.04 to 2.09 Å, 1 Ho at 2.76 to 2.81 Å and 2 Ba at 3.21 to 3.49 Å. The shortest Ba–P distance is 3.80 Å.", "Formation energy: −1.250 eV per atom, from bcc Ba (space group Im-3m), hcp Ho (space group P6_3/mmc), black P (space group Cmce; measured enthalpies usually start from red P or else from white P, which lies higher) and orthorhombic S₈ (space group Fddd).", "Magnetism: no moments survive from a start with parallel spins. Ho's 4f moment is left out, since its 4f electrons are held in the core.", "Band gap (vdW-DF-cx): 2.25 eV, indirect, from Γ to a point near k = (0.05, 0.19, 0.2). At their nearest, the two edges' k-points lie 0.15 Å⁻¹ apart. The least direct gap is 2.27 eV, at a point near k = (0, 0, 0.17). Here k is in the reciprocal axes of the conventional cell."]}, "run_times": {"this_calculation": ["The learned potential PET-OMat, first guess at the structure, which DFT may not use (100 atoms): 23 s on 4 vCPUs (AMD EPYC).", "VASP, vdW-DF-cx single point, 2 runs (100 atoms): 31 min (4 k-points, spin-polarised, light settings) and 37 min (12 k-points) on 32 vCPUs (AMD EPYC).", "The learned potential PET-OMat, finite-difference Hessian to precondition DFT's relaxation (100 atoms): 26 s on 4 vCPUs (AMD EPYC).", "VASP, vdW-DF-cx relaxation (100 atoms, 4 k-points, 5 steps): 77 min on 32 vCPUs (AMD EPYC).", "VASP, vdW-DF-cx single point with band energies (100 atoms, 4 k-points, bands at 65 k-points): 3.1 h on 32 vCPUs (AMD EPYC).", "Together these used 176 vCPU-hours."]}}